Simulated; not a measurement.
{"film": "amorphous In–Ga oxide (In:Ga = 1:2)", "defect": "an oxygen vacancy", "method": "Plane-wave PAW DFT in VASP 6.6.1, with the potentials In_d, Ga_d_GW, Zn, O and H, at 450 eV, in a periodic amorphous cell of about 72 metal atoms, made self-consistent at the one k-point (¼, ¼, ¼). Each run begins with a rough one in PBEsol, which in a charged cell gives a BRMIX warning, as it starts from neutral atoms. Every run is a single point at a structure that r²SCAN relaxed in our DFT code, in a cell that a learned potential had quenched. A defect's structure is a minimum from a search about one site. It needn't be the lowest there, nor its charge the stable one. The cell has one defect for about 100 O, and a uniform background cancels any charge. Its O are matched to the perfect film's by the least movement, which also names any vacant site, and a distance from the defect is from the nearest of that site and its H. The O K edge is the absorption of X-rays by one O's 1s electron, in the dipole approximation, as the mean of three polarisations. The cell is made self-consistent, without spin, with a whole 1s electron or half of one taken from that O and from the cell, in the meta-GGA r²SCAN or LAK. With that density held, the empty levels are found at four special k-points. A line's energy is its level, plus the cost in total energy of the whole hole in the same functional, plus one constant for each method, which puts crystalline ZnO's highest peak at 537.6 eV, the median of seven published spectra, which span 1.1 eV. Lines are Gaussians, 1 eV wide at half height, and there are no vibrations or excitations of a second electron. Everything is for 528 to 548 eV. The edge is where the cross-section first reaches 0.25 Mb, the mean energy is weighted by it, and a peak is a maximum that stands out by 3% of the highest. An initial-state shift is the depth of r²SCAN's 1s level with no hole, less the mean in the perfect cell. For that, the levels of the half of the atoms that lie furthest from the defect are aligned with the perfect cell's. The O is the hydroxyl's, or at a vacancy the one within 4 Å whose level the vacancy changes most, up or down. It's compared with the O at the same site of the perfect film. A film's spectrum would be the mean over all its O. In, Ga and Zn count as bonded to O within 2.65, 2.35 and 2.5 Å, and to H within 2.45, 2.2 and 2.25, and H to O within 1.3.", "film's_making": "The film is modelled by 8 cubic, periodic and stoichiometric cells of 180 atoms, with no surface and no hydrogen of their own. A learned potential cooled each from a melt, at 10 K/ps from 1,900 to 700 K, at no pressure. r²SCAN relaxed the cells to zero pressure, though a cube keeps a shear stress of about 1 GPa, and aged them: it put a vacancy (neutral, and +2) or a proton at each O, or a hydride beside each metal atom, relaxed, undid that and relaxed again, and kept any form that was over 0.04 eV lower with no O–O or metal–metal bond. A wider search can still find lower ones. A sputtered or ALD film isn't made so, and its structure may differ.", "known_errors": "At three sites in r²SCAN with a whole hole, a 3×3×3 mesh in place of the four k-points changed the cross-section by 1% on average, and moved the edge and peaks by at most 0.1 eV, though a faint peak can come or go. No larger cell was tried, and no second code has repeated a spectrum.", "lab_check": "Six measured peaks of crystalline β-Ga₂O₃, In₂O₃ and Mg(OH)₂ were compared with our nearest ones. On the scale that we had fixed beforehand, from the highest peaks of ZnO and MgO, r²SCAN's with a whole hole were 1.0 eV off on average, or 30% of the peaks' spacing, which misses our bar of 15%. That matched different peaks of MgO, so after seeing the spectra we set the scale here on ZnO alone. On it the miss is 0.5 eV (15%) with a whole hole in either functional, which is no fresh test. Half a hole does as well on the oxides, but gives no separate first peak in the hydroxide. The heights weren't checked, and we found no measured spectrum of a film like these or of a defect.", "series": "O K edges: oxygen vacancies in amorphous In–Ga oxide (In:Ga = 1:2)", "cell": {"name": "cell 3, site 88", "atoms_with_no_defect": "In24 Ga48 O108", "side_Å": 12.97, "film's_density_g/cm³": 5.82}, "charge": "0", "metals_about_the_vacant_site_in_the_perfect_film": "In3Ga", "atoms_within_4_Å_of_the_defect_or_described_below,_by_their_numbers_in_this_cell,_xyz_in_Å": "the vacant site: 0.00 0.00 0.00; In 5: 0.62 0.64 1.39; Ga 46: -1.61 -0.67 1.18; O 176: -0.72 -0.07 -2.11; In 17: -1.03 1.75 -1.11; In 0: 1.82 -1.13 -1.16; O 73: 2.37 -0.30 0.62; O 81: 0.47 2.54 0.35; O 134: -2.67 0.69 0.09; O 115: -1.92 -2.00 -0.11; Ga 41: -1.50 -1.74 -1.86; O 140: 1.38 -2.88 0.09; O 76: -0.90 1.95 2.56; O 124: 2.58 1.68 -1.32; O 159: -0.24 -1.78 2.84; O 151: 0.24 -2.54 -2.22; O 161: 0.42 2.77 -2.30; O 88: 1.76 -0.30 -3.16; O 110: 1.49 0.72 3.29; Ga 64: 0.03 -0.01 -3.83; Ga 60: 1.65 3.34 -0.96; O 174: -2.08 3.30 -0.01; Ga 34: -0.87 3.54 1.56; O 118: -2.78 -1.31 2.55; In 16: 1.15 -3.12 2.22", "O": "atom 176", "is": "the most changed O within 4 Å", "neighbours_(and_how_many_O_each_metal_has)": "Ga at 1.86 Å (4 O), Ga at 1.88 Å (4 O), In at 2.10 Å (6 O)", "from_the_defect_Å": 2.23, "in_the_perfect_film": "Ga at 1.84 Å (4 O), Ga at 1.84 Å (4 O), In at 2.14 Å (7 O)", "moved_from_there_Å": 0.59, "initial-state_shift_in_r²SCAN_eV": 0.57, "of_which_the_change_from_the_perfect_film_eV": 0.68, "absorption_in_the_perfect_film": {"cross-section_in_Mb_at_every_0.5_eV_from_528_eV": {"r²SCAN, whole hole": "0.00 0.00 0.00 0.00 0.00 0.00 0.01 0.02 0.07 0.17 0.35 0.73 1.08 1.04 0.83 0.70 0.65 0.72 0.89 0.96 0.98 1.00 0.88 0.74 0.64 0.60 0.61 0.57 0.51 0.45 0.38 0.35 0.40 0.41 0.39 0.34 0.28 0.25 0.25 0.26 0.28", "r²SCAN, half a hole": "0.00 0.00 0.00 0.00 0.00 0.01 0.02 0.05 0.10 0.17 0.33 0.59 0.81 0.88 0.77 0.69 0.68 0.78 0.88 0.98 1.17 1.26 1.17 1.01 0.87 0.81 0.79 0.76 0.69 0.57 0.50 0.50 0.52 0.51 0.48 0.40 0.33 0.31 0.31 0.32 0.32", "LAK, whole hole": "0.00 0.00 0.00 0.00 0.00 0.00 0.01 0.03 0.07 0.16 0.34 0.70 1.03 1.02 0.83 0.70 0.65 0.71 0.86 0.92 0.93 0.95 0.85 0.71 0.62 0.58 0.59 0.56 0.51 0.45 0.38 0.35 0.39 0.41 0.39 0.33 0.28 0.24 0.24 0.26 0.27"}, "peaks_in_eV_(and_Mb)": {"r²SCAN, whole hole": "534.2 (1.10), 538.3 (1.01), 544.4 (0.41)", "r²SCAN, half a hole": "534.4 (0.89), 538.4 (1.27)", "LAK, whole hole": "534.2 (1.06), 538.3 (0.95), 544.4 (0.41)"}, "edge_eV": {"r²SCAN, whole hole": 532.78, "r²SCAN, half a hole": 532.79, "LAK, whole hole": 532.8}, "mean_energy_eV": {"r²SCAN, whole hole": 538.83, "r²SCAN, half a hole": 539.31, "LAK, whole hole": 538.84}}, "absorption_with_the_defect": {"cross-section_in_Mb_at_every_0.5_eV_from_528_eV": {"r²SCAN, whole hole": "0.00 0.00 0.00 0.00 0.00 0.00 0.00 0.01 0.07 0.23 0.49 0.72 0.88 0.97 0.99 0.88 0.74 0.73 0.78 0.84 0.89 0.92 0.91 0.75 0.63 0.62 0.60 0.53 0.46 0.39 0.34 0.31 0.31 0.33 0.34 0.37 0.41 0.41 0.33 0.28 0.26", "r²SCAN, half a hole": "0.00 0.00 0.00 0.00 0.00 0.00 0.01 0.06 0.17 0.33 0.47 0.59 0.65 0.78 0.93 0.94 0.86 0.81 0.81 0.87 0.97 1.13 1.15 1.01 0.93 0.88 0.81 0.71 0.61 0.50 0.42 0.40 0.39 0.39 0.41 0.47 0.50 0.44 0.37 0.33 0.29", "LAK, whole hole": "0.00 0.00 0.00 0.00 0.00 0.00 0.00 0.02 0.09 0.25 0.50 0.71 0.86 0.93 0.96 0.86 0.73 0.72 0.77 0.81 0.85 0.86 0.84 0.72 0.61 0.59 0.59 0.52 0.45 0.39 0.34 0.31 0.31 0.33 0.34 0.36 0.39 0.39 0.33 0.27 0.25"}, "peaks_in_eV_(and_Mb)": {"r²SCAN, whole hole": "534.9 (1.00), 538.7 (0.93), 546.2 (0.42)", "r²SCAN, half a hole": "535.2 (0.95), 538.8 (1.17), 545.9 (0.50)", "LAK, whole hole": "534.9 (0.96), 538.7 (0.86), 546.2 (0.40)"}, "edge_eV": {"r²SCAN, whole hole": 532.54, "r²SCAN, half a hole": 532.26, "LAK, whole hole": 532.5}, "mean_energy_eV": {"r²SCAN, whole hole": 538.84, "r²SCAN, half a hole": 539.19, "LAK, whole hole": 538.83}}, "change_from_the_perfect_film_eV": {"edge": {"r²SCAN, whole hole": -0.24, "r²SCAN, half a hole": -0.54, "LAK, whole hole": -0.29}, "mean energy": {"r²SCAN, whole hole": 0.0, "r²SCAN, half a hole": -0.12, "LAK, whole hole": -0.01}}, "run_times": ["r²SCAN ground state, with core levels and field gradients, in VASP, 2 runs (179 to 180 atoms): 655 to 1,068 s each on 16 vCPUs (AMD EPYC, Intel Xeon).", "r²SCAN single point with a core hole, and its absorption at that density, in VASP, 2 runs (179 to 180 atoms): 1,481 to 2,907 s each on 16 vCPUs (AMD EPYC).", "r²SCAN single point with half a core hole, and its absorption at that density, in VASP, 2 runs (179 to 180 atoms): 1,515 to 3,176 s each on 16 vCPUs (AMD EPYC).", "LAK single point with a core hole, and its absorption at that density, in VASP, 2 runs (179 to 180 atoms): 2,689 to 3,458 s each on 16 vCPUs (Intel Xeon).", "LAK ground state, with core levels and field gradients, in VASP, 2 runs (179 to 180 atoms): 823 to 976 s each on 16 vCPUs (Intel Xeon)."]}